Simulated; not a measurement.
{"formula": "Zn2SnSiAs4", "space_group": "I-4", "property": "elastic stiffness", "method": {"name": "r²SCAN, from the stresses under strains of about 1% with the atoms relaxed, at 0 K", "program": "dft", "known_error": "In our tests of r²SCAN on semiconductors and insulators without moments, the bulk modulus was typically 6% from the measured one (167 crystals), and the shear modulus 4%, mostly too high (57)."}, "notes": ["The constants are the independent ones, in Voigt's notation, with x along a and y in the plane of a and b.", "The first three moduli are a polycrystal's, as Hill's means of Reuss's and Voigt's bounds, and they give the sound speeds and the Debye temperature. The hydrostatic bulk modulus is a single crystal's, in the limit of zero pressure. The minimum conductivity is Cahill's estimate of what vibrations alone would carry in the same solid fully disordered, at high temperature, and isn't the crystal's.", "An elastically stable crystal can still have unstable vibrations.", "The values leave out spin–orbit coupling."], "structure": {"cell": {"a": 5.731, "c": 11.359}, "sites": [["Zn", "2a", 0, 0, 0], ["Zn", "2c", 0, 0.5, 0.25], ["Sn", "2b", 0, 0, 0.5], ["Si", "2d", 0, 0.5, 0.75], ["As", "8g", 0.2298, 0.2454, 0.8672]], "relaxed_in": "r²SCAN", "starting_structure": "a calculated one from the Open Quantum Materials Database"}, "values": {"bulk_modulus_GPa": 68.8, "shear_modulus_GPa": 40.9, "young_modulus_GPa": 102, "poisson_ratio": 0.25, "elastically_stable": true, "elastic_constants_GPa": {"C11": 106, "C12": 49.1, "C13": 50.9, "C33": 105, "C44": 53.4, "C66": 52.0, "C16": -0.8}, "density_g_per_cm3": 5.14, "hydrostatic_bulk_modulus_GPa": 68.8, "bulk_modulus_bounds_GPa": [68.8, 68.8], "shear_modulus_bounds_GPa": [38.8, 42.9], "universal_anisotropy_index": 0.52, "bulk_over_shear_modulus": 1.68, "young_moduli_along_x_y_z_GPa": [74.3, 74.3, 72.0], "linear_compressibilities_along_x_y_z_per_TPa": [4.86, 4.86, 4.79], "longitudinal_sound_speed_km_per_s": 4.9, "transverse_sound_speed_km_per_s": 2.82, "mean_sound_speed_km_per_s": 3.13, "debye_temperature_K": 326, "minimum_lattice_thermal_conductivity_W_per_m_K": 0.72}, "ground_state": {"method": "r²SCAN", "program": "dft", "energy_above_hull_meV_per_atom": 7, "magnetic_order": "none"}, "notes_on_the_results": {"notes": ["The remaining notes are on the crystal's structure and ground state.", "At its size, the gap in r²SCAN is typically 20 to 40% too narrow, by our tests, and can be under half the real one."]}, "run_times": {"this_property": ["r²SCAN relaxation in a fixed cell for the elastic constants, 4 runs (8 atoms, 245 k-points): from 25 s (4 steps) to 2.7 min (6 steps) on 16 vCPUs, summing to 5.0 min."]}}